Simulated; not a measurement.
{"material": "amorphous Sb₁₂Te₄₉Se₃₉", "nominal_atomic_percent": {"Sb": 12.0, "Se": 39.0, "Te": 49.0}, "how_its_cells_were_made": "A learned potential (a NEP) cooled 6 melts of about 100 atoms (starting temperature 1200 K) at 0.7 K/ps, under 0.3 GPa, and another, PET-MAD, annealed them. VASP, in r²SCAN+rVV10 without spin, then relaxed each glass's atoms and volume at 0 K. The melts were cooled under a load, which was chosen to bring six trial glasses near their measured densities. So fast a quench leaves more disorder than a real glass has, and the composition may really crystallise or unmix.", "cell": "Number 6 of 6. One cell's values scatter about the glass's.", "atoms_in_the_cell": {"Sb": 12, "Se": 39, "Te": 49}, "structure": {"method": "A learned potential's quench, last relaxed in r²SCAN+rVV10 by our DFT code.", "cubic_cell_side_angstrom": 14.937, "positions_angstrom": {"Sb": [[2.39, 4.19, 9.19], [3.34, 11.87, 0.7], [10.58, 8.72, 11.2], [14.22, 6.96, 14.05], [5.7, 14.18, 3.22], [9.52, 9.14, 7.29], [12.47, 1.12, 8.56], [13.21, 3.58, 12.26], [6.9, 10.45, 1.07], [14.38, 13.86, 6.02], [12.24, 3.9, 1.03], [14.85, 2.72, 5.47]], "Se": [[3.61, 9.04, 4.9], [4.93, 11.1, 2.63], [13.07, 9.28, 13.42], [1.78, 12.53, 3.09], [10.78, 3.87, 13.37], [3.52, 7.35, 8.24], [0.58, 0.9, 7.3], [10.04, 11.7, 2.72], [1.88, 9.42, 0.64], [12.0, 6.39, 0.35], [8.97, 4.3, 7.51], [0.46, 4.67, 7.6], [6.1, 1.75, 13.32], [8.52, 9.33, 9.69], [13.49, 6.08, 11.69], [14.35, 12.74, 10.94], [6.65, 14.52, 6.17], [2.26, 3.62, 4.25], [4.37, 14.61, 0.95], [9.97, 0.32, 9.06], [9.37, 4.82, 1.72], [5.12, 4.63, 6.47], [14.88, 0.87, 3.41], [1.14, 2.66, 10.86], [5.88, 1.81, 3.98], [6.74, 8.95, 7.12], [8.88, 6.82, 4.76], [8.4, 13.82, 12.06], [8.6, 10.08, 3.63], [13.66, 8.1, 2.67], [9.02, 8.74, 13.32], [5.44, 11.05, 13.93], [8.54, 5.55, 10.93], [3.16, 9.58, 8.94], [13.25, 4.45, 3.48], [12.65, 10.75, 5.38], [12.66, 13.57, 7.95], [14.47, 3.46, 14.53], [1.71, 7.5, 11.67]], "Te": [[9.93, 12.24, 13.46], [13.92, 7.69, 7.95], [4.04, 5.18, 12.63], [12.34, 14.52, 0.61], [1.82, 13.37, 10.16], [8.37, 13.18, 1.14], [2.64, 5.3, 0.11], [7.12, 3.21, 0.25], [11.26, 11.47, 11.06], [11.72, 10.25, 0.57], [0.98, 9.54, 10.35], [6.43, 7.47, 1.44], [7.29, 6.89, 12.6], [12.52, 10.1, 8.0], [2.8, 14.22, 12.63], [0.41, 14.84, 13.97], [1.97, 2.04, 2.26], [5.11, 3.44, 2.17], [3.64, 8.86, 12.88], [6.22, 2.25, 9.35], [11.76, 2.35, 6.09], [6.24, 14.17, 13.96], [7.25, 12.68, 9.75], [8.99, 4.09, 4.13], [5.33, 14.56, 10.1], [3.55, 13.2, 6.9], [5.51, 8.41, 10.9], [12.26, 6.47, 6.1], [6.0, 7.94, 4.86], [9.05, 1.23, 3.22], [14.61, 12.22, 13.43], [9.59, 11.94, 6.78], [6.7, 5.33, 8.4], [11.9, 0.78, 3.11], [2.99, 14.35, 4.3], [13.44, 12.17, 1.7], [1.19, 11.8, 7.0], [10.82, 5.88, 8.4], [14.72, 9.84, 4.23], [10.04, 1.44, 12.9], [0.26, 6.03, 3.06], [3.26, 2.43, 12.45], [9.14, 0.69, 6.02], [4.06, 2.43, 7.42], [2.28, 7.15, 6.0], [6.8, 11.88, 6.67], [9.17, 7.62, 2.38], [3.21, 7.53, 1.69], [9.24, 2.38, 10.4]]}}, "density": {"method": "The volume that VASP's r²SCAN+rVV10 gave after the learned potential's quench.", "known_error": "It was about 4% under the measured density in 32 chalcogenide glasses and films.", "g_per_cm3": 5.38}, "thermal_conductivity": {"method": "Calculated by the harmonic theory of Allen and Feldman, in r²SCAN+rVV10 without spin, by our plane-wave PAW DFT code. That relaxed the cell's atoms again at its volume, to 0.003 eV/Å, and found its force constants by perturbation theory, at 300 eV and Γ. They were interpolated to 4×4×4 wavevectors. The long-ranged forces of the Born charges are left out in this cell, where the filled and empty levels at that k-point, which may be a defect's, lie within 0.5 eV, and the levels there are smeared by 0.05 eV. A mode's diffusivity sums its couplings to the others by the heat flux, and we gave that sum's delta function a Gaussian's standard deviation of 0.29 meV, which is four spacings of the lower half of the modes. The modes have Bose–Einstein statistics, and the structure is frozen at every temperature. Anharmonicity, the long free paths of sound waves, any electrons' heat and a film's interfaces are left out.", "known_error": "It usually reads low, and it failed its check on changes. For about 35 chalcogenide glasses and films at room temperature, it gave a median of about 0.75 of the measured value, and 0.6 to 1.15 for eight in ten. Most bulk selenides read about 0.7, as did Ge₂Sb₂Te₅, the best-measured film, while one laboratory's films and two Te-rich glasses mostly read high. It followed the changes among bulk Ge–Ga–Se glasses, but among like tellurides it did worse than assuming none. Other temperatures are unchecked, and many such glasses soften or crystallise below 600 K.", "at_300_k_w_per_m_k": 0.142, "along_x_y_and_z_at_300_k_w_per_m_k": [0.145, 0.148, 0.132], "by_temperature_w_per_m_k": {"100 K": 0.133, "150 K": 0.138, "200 K": 0.14, "250 K": 0.141, "300 K": 0.142, "400 K": 0.142, "500 K": 0.143, "600 K": 0.143}}, "run_times": ["r²SCAN+rVV10 relaxation, perturbation theory and Allen–Feldman sums in our DFT code (100 atoms): 2,648 s on 16 vCPUs (AMD EPYC)."]}